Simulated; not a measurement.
{"formula": "La6CP2", "space_group": "P2_1/c", "property": "Bader charges", "method": {"name": "r²SCAN+rVV10, with Bader's analysis of the density", "program": "our DFT code", "known_error": "In our tests on over 100 crystals, our DFT code's and VASP's mean charges of an element differed by 0.01 e in the median, and by about 0.3 e at most, in perchlorates, where our DFT code's match a calculation with all the electrons."}, "notes": ["Sites are numbered by element in the order of the structure's list, and are given only where an element's atoms differ by 0.05 e or more.", "A Bader charge is not an oxidation state: in a salt it's usually smaller, and in an alloy it also counts how the atoms share the space.", "Our own script averages the atoms' charges, and gives any maximum of the density on a bond between two like atoms of a non-metal or metalloid to those atoms.", "Electrons between the atoms, as in an electride, count as an atom's unless the density has a maximum there.", "The remaining notes are on the crystal's structure and ground state.", "r²SCAN+rVV10 can give a metal moments that are too large, or that the real one lacks, and can choose the wrong order."], "caution": "The crystal's structure or ground state is in some doubt; see the notes after the results.", "structure": {"cell": {"a": 6.616, "b": 7.821, "c": 11.581, "beta": 122.63}, "sites": [["La", "4e", 0.1094, 0.0288, 0.2479], ["La", "4e", 0.2021, 0.6986, 0.0568], ["La", "4e", 0.3841, 0.1682, 0.0515], ["C", "2a", 0, 0, 0], ["P", "4e", 0.3195, 0.123, 0.7511]], "relaxed_in": "r²SCAN+rVV10", "starting_structure": "a calculated one from the Alexandria database"}, "values": {"mean_charges_e": {"La": 0.94, "C": -1.93, "P": -1.85}, "charges_of_unlike_sites_e": {"La1": 0.93, "La2": 0.84, "La3": 1.05}, "mean_basin_volumes_Å3": {"La": 28.9, "C": 17.2, "P": 30.7}}, "ground_state": {"method": "r²SCAN+rVV10", "program": "our DFT code", "energy_above_hull_meV_per_atom": 44, "magnetic_order": "ferromagnetic", "kind_of_order_is_decided_in_this_method": false}, "notes_on_the_results": {"notes": ["The remaining notes are on the crystal's structure and ground state.", "The magnetic order is undecided, since a rougher run with opposed spins, which are slight within the atomic spheres, ended near or below parallel spins and wasn't followed up."]}, "run_times": {"this_property": ["Our DFT code, r²SCAN+rVV10 single point with Bader charges, 2 runs (18 atoms, 180 k-points, spin-polarised): 1.7 to 7.0 min each on 16 vCPUs (AMD EPYC)."]}}